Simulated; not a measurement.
{"formula": "Fe2InBr8", "space_group": "Cm", "property": "altermagnetism and spin splitting", "method": {"name": "r²SCAN+U+rVV10 (U = 2.5 eV on Fe)", "program": "dft", "known_error": "Its classing of a given order agreed with a second analysis for all 137 antiferromagnets in our tests, so it is as sure as the calculated order and structure."}, "notes": ["The remaining notes are on the crystal's structure and ground state.", "In our tests on five chlorides and bromides, the gap in r²SCAN with a U was up to 1.5 eV too narrow.", "r²SCAN+U+rVV10 can choose the wrong magnetic order, or give one to a crystal that really has none.", "With a U, an order of the d orbitals can distort a crystal far more than it really does."], "structure": {"cell": {"a": 13.669, "b": 7.749, "c": 6.413, "beta": 92.07}, "sites": [["Fe", "2a", 0, 0, 0], ["Fe", "2a", 0.3552, 0, 0.2165], ["In", "2a", 0.1756, 0, 0.6158], ["Br", "2a", 0.0093, 0, 0.3834], ["Br", "2a", 0.3566, 0, 0.8468], ["Br", "2a", 0.5154, 0, 0.3324], ["Br", "2a", 0.8362, 0, 0.8817], ["Br", "4b", 0.1035, 0.2383, 0.8565], ["Br", "4b", 0.2654, 0.2352, 0.3651]], "relaxed_in": "r²SCAN+U+rVV10 (U = 2.5 eV on Fe)", "starting_structure": "a calculated one from the Alexandria database"}, "values": {"is_altermagnet": false, "largest_spin_moment_within_a_sphere_μB": 3.85}, "ground_state": {"method": "r²SCAN+U+rVV10", "program": "dft", "energy_above_hull_meV_per_atom": 91, "magnetic_order": "antiferromagnetic"}, "notes_on_the_results": {"notes": ["In the calculated order, spins are opposed in all of the Fe1–Fe2 pairs at 4.59 Å and in none at 5.00 Å. An element's sites are numbered as they come in the structure. The real crystal's pattern can be another.", "It isn't an altermagnet, since a translation takes one spin's atoms to the other's, which makes the two spins' bands the same at every k-point. None of the orders that were searched is one.", "The remaining notes are on the crystal's structure and ground state.", "The crystal's relaxation began in space group C2/m with 11 atoms in the primitive cell, and didn't keep that symmetry."]}}